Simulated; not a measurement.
{"formula": "BaNdFe2O5", "space_group": "Pmma", "property": "magnetic ordering temperature, exchange couplings and magnons", "method": {"name": "r²SCAN linear response, with a classical Monte Carlo", "program": "Our DFT code and UppASD 6.0.2"}, "notes": ["The spins are turned slightly, with all the electrons free to relax, and the energy is mapped on E = −Σ J e·e over pairs of unit vectors, so a positive J favours parallel spins.", "The magnons are from linear spin-wave theory without anisotropy.", "The response leaves out the U with which the crystal was relaxed.", "The Curie–Weiss temperature is much rougher than an ordering temperature, and can have the wrong sign where couplings compete.", "A coupling's neighbours are the number of such pairs that an atom of its first site has, on average.", "An element's sites are numbered as they come in the structure.", "The remaining notes are on the crystal's structure and ground state.", "A measured crystal that otherwise matches it is reported with a distortion to a lower symmetry, which the calculated one lacks.", "Nd is calculated as trivalent, with its 4f electrons held in the core, so their moment and levels are left out. Its PAW file is pslibrary's, regenerated with an added f projector that was set by agreement with VASP.", "In our tests on oxides, the gap in r²SCAN with a U missed measured ones by 0.5 eV on average, and was about as often too wide as too narrow.", "r²SCAN+U can choose the wrong magnetic order, or give one to a crystal that really has none."], "caution": "The crystal's structure or ground state is in some doubt; see the notes after the results.", "structure": {"cell": {"a": 8.189, "b": 3.89, "c": 7.67}, "sites": [["Ba", "2a", 0, 0, 0], ["Nd", "2c", 0, 0, 0.5], ["Fe", "2f", 0.25, 0.5, 0.2489], ["Fe", "2f", 0.25, 0.5, 0.7366], ["O", "2e", 0.25, 0, 0.3072], ["O", "2e", 0.25, 0, 0.6866], ["O", "2f", 0.25, 0.5, 0.004], ["O", "4j", 0.0137, 0.5, 0.3021]], "relaxed_in": "r²SCAN+U (U = 2.5 eV on Fe)", "starting_structure": "a measured one from the Crystallography Open Database"}, "values": {"neel_temperature_without_4f_moments_K": 334, "mean_field_temperature_without_4f_moments_K": 555, "curie_weiss_temperature_without_4f_moments_K": -485, "model_keeps_the_order": true, "magnon_bandwidth_meV": 76, "fastest_magnon_speed_km_per_s": 29, "slowest_magnon_speed_km_per_s": 13, "mean_spins_with_what_they_induce_μB": {"Fe1": 4.67, "Fe2": 3.74}, "chief_couplings": [{"pair": "Fe1–Fe2", "distance_Å": 3.74, "neighbours": 1, "spins": "opposed", "J_meV": -9.8}, {"pair": "Fe1–Fe2", "distance_Å": 3.93, "neighbours": 1, "spins": "opposed", "J_meV": -9.0}, {"pair": "Fe1–Fe2", "distance_Å": 4.1, "neighbours": 2, "spins": "opposed", "J_meV": -14.1}, {"pair": "Fe1–Fe1", "distance_Å": 3.89, "neighbours": 2, "spins": "opposed", "J_meV": -54.1}, {"pair": "Fe1–Fe1", "distance_Å": 5.6, "neighbours": 2, "spins": "parallel", "J_meV": 4.7}, {"pair": "Fe2–Fe2", "distance_Å": 3.89, "neighbours": 2, "spins": "opposed", "J_meV": -29.0}]}, "ground_state": {"method": "r²SCAN+U", "program": "our DFT code", "energy_above_hull_meV_per_atom": 2, "magnetic_order_without_4f_moments": "antiferromagnetic"}, "notes_on_the_results": {"notes": ["In this calculation it is an insulator, with a gap of 0.35 eV. That is judged on a k-mesh, between whose points so narrow a gap may close. The moment on O3 (0.16 μB) counts as induced, and not as a spin. Induced moments are by Hirshfeld's partitioning. The 4f spins of Nd are left out, since those electrons are held in the core. So these results are for the other spins alone. In the real crystal the 4f spins couple to those, which can change the order, its temperature and its magnons, most where the other spins' own couplings are weak.", "All of one atom's couplings add up to: Fe1 +167, Fe2 +96.4 meV. In such a sum each counts as positive where it favours this order. The model fades them out between 7 and 14 Å, and each sum is of the faded ones, though the chief couplings are given whole. In the model, parallel spins lie 127 meV per spin above this order, with the structure held.", "In the model this order is stable against every small turn, so no spiral, canting or other order lies lower.", "The response is on a k-mesh of 54 points, with a smearing of 0.05 eV.", "With the same couplings, quantum spins that all had one S would have mean-field and Curie–Weiss temperatures (S + 1)/S times as large as these classical ones. But the model's moments differ in size, and if the real spins do too, no such factor holds.", "For Cr, Mn, Fe and Ni, r²SCAN's couplings are usually too strong (judging by Alaei et al., arXiv:2504.15764). Classical spins order too low, which partly hides that in the temperature.", "The remaining notes are on the crystal's structure and ground state.", "The crystal's relaxation began in space group Pmc2_1 with 18 atoms in the primitive cell, and ended within 0.03 Å of the higher symmetry of space group Pmma.", "The lowest calculated mixture of competing phases rests on the fitted energy of Fe, with which that metal's compounds are usually off by 0.1 eV for each of its atoms, and seldom by over 0.3. Alloys and other metal-rich compounds of Fe are left out in r²SCAN+U, and one of them might lower the mixture."]}, "run_times": {"this_property": ["Our DFT code, r²SCAN single point (36 atoms, 36 k-points, spin-polarised, light settings): 31 s on 16 vCPUs (AMD EPYC).", "Our DFT code, r²SCAN single point with exchange couplings (36 atoms, 54 k-points, spin-polarised): 9.3 min on 16 vCPUs (Intel Xeon).", "UppASD, classical Heisenberg Monte Carlo temperature scan with the model's ground state and spin waves (8 spins and 744 couplings per cell, supercells of some thousands of spins): 2.4 min on 2 vCPUs (AMD EPYC).", "Together these used 2.7 vCPU-hours."]}}